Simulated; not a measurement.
{"formula": "La2GeI2", "space_group": "P-3m1", "property": "refractive index and optical absorption", "method": {"name": "r²SCAN+rVV10 by independent particles, moved to HSE06's gap, without excitons, local fields, phonons or spin–orbit coupling", "program": "dft", "known_error": "In our tests on 54 crystals with direct gaps over 1.2 eV, it missed the refractive index measured below the gap by 3% on average, while Abbe numbers were about a quarter too high, and absorption near the edge was often only half the measured."}, "notes": ["Local fields would lower the index and the absorption most for light polarised perpendicular to its layers. In our tests on four layered semiconductors, that index less the one within the layers was 0.2 to 0.6 too high, so a large birefringence may be half the real one, and a small one many times too small or of the wrong sign. If p, d or f levels of I form a band edge, spin–orbit coupling mixes them, which can brighten a weak or forbidden transition, though not one that parity forbids, and can shrink the spread between polarisations. r²SCAN+rVV10 misplaces the f levels of La, so the transitions from or to them are unreliable."], "caution": "Some of these results are doubtful; see the notes after them.", "structure": {"cell": {"a": 4.471, "c": 10.877}, "sites": [["La", "2d", "1/3", "2/3", 0.1544], ["Ge", "1a", 0, 0, 0], ["I", "2d", "1/3", "2/3", 0.6564]], "relaxed_in": "r²SCAN+rVV10", "starting_structure": "a measured one from the Crystallography Open Database"}, "values": {"refractive_index_at_long_wavelengths": 3.32, "electronic_permittivity": 11.0, "refractive_index_at_589_nm": 2.7, "refractive_index_at_589_nm_by_polarisation": {"across c": 2.53, "along c": 3.02}, "birefringence_at_long_wavelengths": 0.705, "birefringence_at_589_nm": 0.494, "abbe_number": null, "onset_of_direct_absorption_at_1_per_μm_eV": 0.74, "onset_above_band_gap_eV": 0.09, "onset_of_direct_absorption_at_10_per_μm_eV": 0.83, "direct_absorption_at_589_nm_per_μm": 19, "efficiency_of_an_ideal_solar_cell_0.5_μm_thick_by_direct_absorption_percent": 20.0}, "ground_state": {"method": "r²SCAN+rVV10", "program": "dft", "energy_above_hull_meV_per_atom": 0, "magnetic_order": "none"}, "notes_on_the_results": {"notes": ["Every transition is moved up by 0.17 eV, which makes the least direct gap 0.74 eV, as in HSE06. The band gap in HSE06 is 0.65 eV, and without phonons nothing is absorbed between the two.", "The transition across r²SCAN+rVV10's least direct gap, at M, is weak: its Kane energy 2|p|²/m is 0.84 eV, as a mean over polarisations (1.3 across c and 0.00 along c). No transition at that point up to 3.0 eV higher has a mean Kane energy of 1 eV. But absorption is strong just above that gap, so the transition across the least direct gap doesn't describe the edge.", "Some polarisation reaches 1 per μm at 0.74 eV, and at 1.00 eV all of them do, a spread of 0.26 eV. By axis, it is first reached at 0.74 eV across c and 1.00 eV along c.", "Up to 8 eV, the mean ε₂, smoothed, has 5 peaks, of which the lowest in energy and the most prominent are 9.9 at 0.9 eV, 7.4 at 4.4 eV, 6.9 at 5.2 eV and 8.9 at 6.4 eV.", "Light of 589 nm lies above the direct gap, so the index there is the real part of a complex one, which we haven't tested and which can change fast with the wavelength. The mean index doesn't rise from 656 nm to 486, where it is 2.65 and 2.44, so it has no Abbe number.", "Sunlight (AM1.5G) offers 61.1 mA/cm² above the band gap of 0.65 eV, of which a film 500 nm thick on a mirror, with no reflection at its front, absorbs 58.0 by direct transitions. With only the radiative loss of a perfect absorber with that gap, a film's efficiency would be 20.0%.", "Where absorption is strong near so narrow a direct gap, a small error in that gap changes the index greatly, even at long wavelengths. So the index, the permittivity and any birefringence may be far off.", "Spin–orbit coupling, which is left out, narrows the band gap by 0.10 eV, but hardly changes the least direct one.", "The onsets share the error of HSE06's gap. In our tests on 27 semiconductors to which it gave under 1 eV, HSE06 missed the measured gap by 0.2 eV on average.", "The remaining notes are on the crystal's structure and ground state.", "At its size, the gap in r²SCAN+rVV10 is typically 20 to 40% too narrow, by our tests, and can be under half the real one."]}, "run_times": {"this_property": ["HSE06 single point (5 atoms, 72 k-points): 11 s on 16 vCPUs (AMD EPYC).", "r²SCAN+rVV10 single point with independent-particle optics, 2 runs (5 atoms, 243 k-points): 18 s (1 k-point for the optics, 34 empty bands) and 4.5 min (57 empty bands) on 4 vCPUs (AMD EPYC).", "Together these used 22 vCPU-minutes."]}}